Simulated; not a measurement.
{"formula": "MgCdSe2", "space_group": "P-4m2", "property": "surface energy and band edges", "of": {"face": "(1 1 2)", "termination": "MgCdSe2, with MgCdSe2 at 2.12 Å beneath it as cut"}, "method": {"name": "r²SCAN+rVV10 on a slab, with HSE06 for the band edges that are marked so", "program": "dft", "known_error": "In our tests on ten faces, ionisation energies were on average 0.4 eV off in HSE06 and 0.8 in r²SCAN, and up to 1.1 and 1.7 too low (MgO), and seven faces' affinities 0.3 and 0.4 eV off on average, and up to 0.9 and 1.2; the surface energy is untested."}, "notes": ["The cut breaks 3.9 Cd–Se (2.64 Å) and 3.9 Mg–Se (2.57 Å) bonds per nm², for the two new faces together.", "The slab is bare and stoichiometric. A learned potential (PET-OMat) chose its cut and starting positions, from which r²SCAN+rVV10 relaxed it, with its middle held. A reconstruction may have been missed.", "The remaining notes are on the crystal's structure and ground state.", "The gap in r²SCAN+rVV10 is typically 20 to 30% too narrow, by our tests."], "values": {"surface_energy_J_per_m2": 0.56, "ionisation_energy_eV": 6.27, "electron_affinity_eV": 4.23, "ionisation_energy_hse06_eV": 6.56, "electron_affinity_hse06_eV": 4.07, "gap_at_face_eV": 2.04, "tensile_surface_stress_averaged_over_directions_N_per_m": 0.2, "outer_atoms_move_out_from_slab_middle_A": {"Se": 0.18, "Cd": -0.48, "Mg": -0.44}}, "structure": {"cell": {"a": 4.263, "c": 5.982}, "sites": [["Mg", "1a", 0, 0, 0], ["Cd", "1c", 0.5, 0.5, 0.5], ["Se", "2g", 0, 0.5, 0.2389]], "relaxed_in": "r²SCAN+rVV10", "starting_structure": "a calculated one, made by putting other elements into a structure from the Materials Project or the Crystallography Open Database and relaxing it with the learned potential PET-OMat", "slab": {"atoms": 40, "thickness_A": 21.2, "surface_cell": {"a": 6.03, "b": 8.49, "gamma": 90.0}}}, "ground_state": {"method": "r²SCAN+rVV10", "program": "dft", "energy_above_hull_meV_per_atom": 14, "magnetic_order": "none"}, "run_times": {"this_property": ["The learned potential PET-OMat, first guess at the structure, which DFT may not use (4 atoms): 9 s on 4 vCPUs (AMD EPYC).", "The learned potential PET-OMat, screening and relaxations of candidate slabs, 3 runs (at most 128 atoms): from 37 s (1 face) to 2.5 min (12 faces) on 16 vCPUs, summing to 3.7 min.", "r²SCAN+rVV10 single point, 5 runs (cell with vacuum): from 22 s (32 atoms, 16 k-points) to 28 s (40 atoms, 12 k-points) on 16 vCPUs (AMD EPYC), summing to 2.0 min.", "r²SCAN+rVV10 single point, 8 runs: from 7 s (4 atoms, 144 k-points) to 36 s (24 atoms, 16 k-points, cell with vacuum) on 4 vCPUs (AMD EPYC), summing to 2.6 min.", "r²SCAN+rVV10 relaxation in a fixed cell, 6 runs (cell with vacuum): from 16 s (16 atoms, 12 k-points, 4 steps) to 31 s (28 atoms, 6 k-points, 4 steps) on 16 vCPUs (AMD EPYC), summing to 2.4 min.", "r²SCAN+rVV10 single point with band energies, 3 runs (cell with vacuum): from 29 s (32 atoms, 16 k-points, bands at 10 k-points) to 69 s (40 atoms, 12 k-points, bands at 16 k-points) on 16 vCPUs (AMD EPYC), summing to 2.4 min.", "r²SCAN+rVV10 single point with band energies, 2 runs (4 atoms, bands at 1 k-point): 5 s (64 k-points) and 6 s (108 k-points) on 4 vCPUs (AMD EPYC).", "HSE06 single point (4 atoms, 108 k-points): 9 s on 16 vCPUs (AMD EPYC).", "HSE06 single point, 3 runs (cell with vacuum): from 2.3 min (16 atoms, 9 k-points) to 9.8 min (28 atoms, 4 k-points) on 16 vCPUs (AMD EPYC), summing to 18 min.", "Together these used 7.8 vCPU-hours.", "These runs were for 3 cuts of its faces together."]}}